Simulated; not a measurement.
{"material": "amorphous Co₅₃Fe₂₇Hf₁₄Si₆", "nominal_atomic_percent": {"Co": 53.0, "Fe": 27.0, "Hf": 14.0, "Si": 6.0}, "how_its_cells_were_made": "The learned potential PET-OMat-S 1.0 cooled 4 melts of about 100 atoms (starting temperature 2000 to 2400 K) at 22 to 27 K/ps, with its pressure corrected to DFT's, to 45% of their starting temperature, and then to 300 K in a few ps. VASP, in r²SCAN at one k-point, with collinear spin from a ferromagnetic start, then relaxed each glass's atoms and volume at 0 K. So fast a quench leaves more disorder than a real glass has, and the composition may really crystallise or unmix.", "cell": "Number 1 of 4. One cell's values scatter about the glass's.", "atoms_in_the_cell": {"Co": 52, "Fe": 27, "Hf": 14, "Si": 6}, "structure": {"method": "A learned potential's quench, relaxed in r²SCAN by VASP.", "cubic_cell_side_angstrom": 10.783, "positions_angstrom": {"Co": [[3.09, 8.2, 1.23], [4.52, 10.68, 6.32], [4.19, 3.99, 7.08], [0.9, 2.1, 6.47], [5.28, 8.06, 10.35], [10.2, 6.83, 1.47], [6.64, 8.02, 3.81], [5.37, 1.97, 7.78], [3.8, 4.47, 2.57], [4.34, 2.33, 5.33], [3.26, 10.42, 2.19], [9.94, 0.35, 9.93], [1.55, 3.46, 2.1], [7.01, 6.02, 4.91], [5.69, 0.98, 4.1], [4.5, 10.2, 0.05], [0.05, 7.6, 3.5], [9.64, 8.5, 10.53], [8.36, 5.0, 1.61], [4.95, 4.87, 4.85], [8.98, 9.51, 8.48], [9.73, 2.89, 2.03], [8.55, 6.75, 3.25], [7.64, 3.23, 7.91], [10.06, 4.74, 8.83], [9.73, 6.42, 5.27], [3.63, 3.0, 9.26], [0.53, 9.23, 8.92], [9.11, 2.29, 6.22], [7.12, 10.22, 2.82], [4.61, 9.64, 3.95], [5.86, 4.02, 9.03], [6.43, 5.88, 10.67], [7.37, 2.11, 2.01], [8.15, 1.03, 8.46], [8.1, 1.15, 4.28], [1.2, 3.54, 9.88], [5.83, 1.49, 10.07], [1.5, 1.26, 8.96], [10.73, 5.1, 3.27], [2.68, 4.68, 0.42], [9.79, 7.24, 8.33], [0.2, 1.88, 0.36], [2.15, 8.64, 3.46], [1.07, 1.1, 2.51], [2.16, 10.22, 7.39], [7.61, 7.91, 9.53], [1.54, 6.61, 5.09], [1.95, 7.57, 7.72], [6.64, 9.88, 5.24], [5.28, 8.05, 5.96], [9.26, 8.96, 2.0]], "Fe": [[7.6, 5.64, 8.67], [1.78, 4.06, 7.69], [2.99, 8.64, 5.66], [3.83, 0.43, 8.88], [3.53, 6.23, 6.4], [8.83, 9.24, 4.26], [3.99, 8.67, 7.9], [5.38, 8.82, 1.85], [0.19, 2.64, 4.02], [10.6, 0.32, 7.52], [9.01, 6.11, 10.44], [6.27, 5.65, 2.59], [8.65, 4.92, 6.7], [8.59, 10.43, 6.4], [9.4, 0.58, 2.26], [4.35, 6.31, 1.02], [7.47, 7.55, 1.21], [6.54, 3.38, 5.78], [3.45, 2.14, 3.02], [10.27, 0.62, 4.97], [10.19, 2.52, 8.38], [6.03, 5.41, 6.96], [1.81, 6.24, 2.16], [10.73, 4.61, 0.75], [2.71, 9.06, 9.78], [10.72, 4.15, 5.81], [5.34, 0.84, 1.78]], "Hf": [[1.01, 6.75, 10.1], [4.09, 6.96, 3.71], [7.57, 10.4, 0.25], [3.84, 5.75, 9.15], [2.87, 1.63, 0.46], [7.91, 7.76, 6.58], [0.86, 9.75, 0.81], [2.42, 4.14, 4.78], [6.25, 10.03, 8.23], [2.32, 0.42, 4.82], [5.31, 3.65, 0.7], [8.38, 3.03, 10.49], [8.44, 3.98, 4.04], [0.16, 8.76, 6.1]], "Si": [[0.43, 6.0, 7.12], [6.82, 1.16, 6.3], [0.24, 9.9, 3.44], [5.84, 7.31, 8.23], [5.67, 3.21, 3.4], [3.06, 1.86, 7.17]]}}, "density": {"method": "The volume that VASP's r²SCAN gave after the learned potential's quench.", "known_error": "Against 31 measured amorphous metals it was 3% high on average, and its root-mean-square error in a change was 9%.", "g_per_cm3": 9.59}}